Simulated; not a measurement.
{"material": "amorphous Hf₀.₅Y₀.₅O₁.₀₇N₀.₄₆ on GaN", "family": "amorphous insulators on GaN and silicon carbide", "design": {"channel": "GaN", "host": "Y", "guest": "Hf", "share": 0.5, "nitrogen": 0.3}, "what": "band alignment of amorphous Hf₀.₅Y₀.₅O₁.₀₇N₀.₄₆ on GaN(0001)", "method": "The line-up is the mean of 10 stacks in r²SCAN, and the insulator's edges are the median of 6 vibrating cells in dielectric-dependent PBE0. All were quenched with the learned potential PET-MAD. The channel's edges are HSE06's, with spin–orbit coupling. The code is our DFT code, but for the channel's lattice and spin–orbit shift and the permittivity, which are VASP's. The interfaces are abrupt, with no interlayer. A stack has a gap if r²SCAN gives it over 0.3 eV at its one k-point. The others are averaged in, and the barriers are unsound if they are the majority. The optical permittivity is from r²SCAN in VASP.", "check_against_measurements": {"summary": "Barriers for holes were compared with 18 photoemission values from three groups, mostly of simple oxides on GaN. A change of insulator within one group's values was 0.63 eV off, against 1.03 eV for predicting no change, but among the metal oxides alone it was hardly better than predicting no change. Barriers for electrons failed the same check (1.6 eV off, no better than no change), and oxynitrides, the interface's own dipole and the other properties are unchecked.", "properties": {"barrier for holes": {"bar": "missed, with an error in a change of 0.63 eV, where 0.5 was allowed and predicting no change gives 1.03", "least_change_taken_as_resolved": "0.65 eV"}}, "failed": {"barrier for electrons": "an error in a change of 1.63 eV, against a bar of 0.50 and 1.60 for predicting no change"}}, "known_limit": "Against 12 measured cases on GaN and SiC, ten of this method's conduction edges were within about 0.8 eV, as often high as low. MgO's was about 3 eV too low, and that of an oxide of Al and Ti 1.5 eV too high. So a change in the barrier for electrons between insulators was no better than predicting none.", "caveats": ["By our own rule, a cell is partly crystallised if its cations' strongest Bragg peak is over half a perfect crystal's. Glassy ones have 0.15 to 0.4 of it, and some lie between.", "The hybrid's gaps of these glasses can miss those of real films by about 2 eV either way. Silica's is 9.9 eV against a measured 8.9 (Afanas'ev and Stesmans, 2000), and MgO's barriers on GaN are 2.3 eV for holes and 0.1 for electrons, against a measured 1.2 and 2.8 (Supardan and colleagues, 2019)."], "against_photoemission": "This very pair wasn't compared. In the check's HfO₂ on GaN, the barrier for holes is 0.31 eV above the median of 2 series of measurements (whose values span 1.3 eV). Nitrogen moves the valence edge, and this design may miss by another amount.", "percent_of_stacks_with_a_gap": 100.0, "channel_gap_ev": 3.154, "values": {"electron_barrier_ev": 1.302, "hole_barrier_ev": -0.277, "insulator_gap_ev": 4.178, "density_g_cm3": 7.168, "optical_permittivity": 4.682}, "standard_errors_of_sampling": {"electron_barrier_ev": 0.17, "hole_barrier_ev": 0.173, "insulator_gap_ev": 0.098, "density_g_cm3": 0.021, "optical_permittivity": 0.031}, "partly_crystallised_but_counted_with_the_rest": {"stacks": "0 of 10", "cells_of_the_glass": "0 of 6"}, "definitions": "The barrier for holes is the channel's valence edge less the insulator's, and that for electrons is the insulator's conduction edge less the channel's. By our own rule, the glass's valence edge passes over one filled level for every 20 anions, which in oxides usually puts it 0.2 to 0.7 eV under the highest, and with nitrogen can put it further. Its conduction edge passes over up to as many empty levels that are spread over fewer than ten atoms.", "run_times": ["r²SCAN and HSE06 on the channel's crystal in our DFT code (4 atoms): 11 s on 16 vCPUs (Intel Xeon).", "melt, quench and vibrations of the glass with PET-MAD, 6 runs (101 atoms): 1,711 to 2,421 s each on 4 vCPUs (AMD EPYC).", "r²SCAN relaxation of the glass in our DFT code, 6 runs (101 atoms): 161 to 929 s each on 16 vCPUs (AMD EPYC, Intel Xeon).", "levels of the glass in our DFT code, once with HSE06 and twice with dielectric-dependent PBE0, 6 runs (101 atoms): 604 to 1,437 s each on 16 vCPUs (AMD EPYC, Intel Xeon).", "melt and quench of the insulator on the channel with PET-MAD, 10 runs (282 atoms): 1,095 to 2,235 s each on 16 vCPUs (AMD EPYC, Intel Xeon).", "r²SCAN relaxation of the stack in our DFT code, 10 runs (372 atoms): 443 to 841 s each on 16 vCPUs (AMD EPYC, Intel Xeon)."]}